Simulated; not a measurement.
{"formula": "K2Y2SnS6", "space_group": "C2/m", "property": "band gap", "method": {"name": "HSE06, without phonons or spin–orbit coupling, but for the values that name the coupling", "program": "dft", "known_error": "In our tests on 150 semiconductors to which it gave 1 to 4 eV, HSE06 missed the measured gap by 0.3 eV on average, and was up to about 1 eV too narrow in ionic ones."}, "notes": ["HSE06's band edges were sought on its k-mesh, at points where the ground state's bands lie at or near their edges, and where its own levels pointed to a narrower gap. So a place that symmetry doesn't fix is usually taken from those bands, and is only rough.", "The change that spin–orbit coupling makes to the gap is from HSE06 made self-consistent with it.", "Coordinates of k are in the reciprocal axes of the conventional cell."], "structure": {"cell": {"a": 6.79, "b": 11.692, "c": 7.788, "beta": 107.26}, "sites": [["K", "4g", 0, 0.1707, 0], ["Y", "4h", 0, 0.3329, 0.5], ["Sn", "2c", 0, 0, 0.5], ["S", "4i", 0.2454, 0, 0.3044], ["S", "8j", 0.2268, 0.1587, 0.6983]], "relaxed_in": "r²SCAN+rVV10", "starting_structure": "a calculated one from the Alexandria database"}, "values": {"band_gap_eV": 2.39, "gap_type": "indirect", "valence_top_at": "Γ", "conduction_bottom_at": "near k = (0.33, 1, −0.21)", "least_direct_gap_eV": 2.71, "least_direct_gap_at": "Γ", "band_gap_with_spin_orbit_eV": 2.36, "least_direct_gap_with_spin_orbit_eV": 2.69}, "ground_state": {"method": "r²SCAN+rVV10", "program": "dft", "energy_above_hull_meV_per_atom": 37, "band_gap_eV": 1.8, "band_gap_with_spin_orbit_eV": 1.78, "magnetic_order": "none"}, "run_times": {"this_property": ["HSE06 single point with band energies, 2 runs (11 atoms): 13 s (18 k-points, bands at 1 k-point) and 31 s (36 k-points, bands at 5 k-points) on 16 vCPUs (Intel Xeon).", "HSE06+SOC single point with band energies (11 atoms, 18 k-points, bands at 1 k-point): 56 s on 16 vCPUs (Intel Xeon).", "Together these used 27 vCPU-minutes."]}}